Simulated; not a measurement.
{"property": "capture of carriers at a defect's level", "host": "β-Ga₂O₃", "formula": "Ga2O3", "space_group": "C2/m", "defect": "N on a site of O next to N on a site of O", "symbol": "N_O–N_O", "level": "(+1/0)", "lies_on": "site 3 of O's 3 kinds (3 Ga at a mean 1.87 Å in the crystal) and site 3 of O's 3 kinds (3 Ga at a mean 1.87 Å in the crystal)", "series": ["Capture at the levels of N_O–N_O in β-Ga₂O₃", "Capture at the (+1/0) level of N_O in β-Ga₂O₃, alone and with a neighbouring defect"], "method": "Every value is calculated by DFT, and not measured, in our plane-wave PAW DFT code. Each is under its method's name: the screened hybrid HSE06; DD-r²SCAN, which is r²SCAN with a share of 1/ε∞ = 0.265 of unscreened exact exchange; the middle-range hybrid HISS; or plain r²SCAN, whose gap is too narrow. The cell has 170 sites, on r²SCAN's lattice, with one mean-value k-point and smooth cutoffs centred on 510 eV (HSE06 and HISS) and 540 eV (DD-r²SCAN and r²SCAN). Each charge's start came from a search of many sites, shapes and spins in r²SCAN and HSE06, on an earlier build. HSE06 relaxed those starts. To find two states that a downhill path joins, one charge's structure is then given the other charge and relaxed. Each method relaxed both states at those spins, and followed each along the line through the minima, with closed shells kept unpolarised. Lower electronic states were searched for at both minima's structures, and not at the other points. The points take a looser SCF tolerance than the default, which moved a test's energy by under 0.2 meV. Where the carrier leaves its orbital on the defect, the difference of the two curves is extended as a straight line. Levels have Kumagai and Oba's correction (Phys. Rev. B 89, 195205), and count from that method's own band edges. The ions beyond the cell are added, as a second vibration that a point charge displaces, to the relaxation energies, Huang–Rhys factors, light, barriers and cross-sections. Cross-sections follow Alkauskas, Yan and Van de Walle (Phys. Rev. B 90, 075202), on each method's anharmonic curves. All take HSE06's electron–phonon coupling with the bands within 26 meV of the edge, uncorrected for the cell's charge, and a point charge's Sommerfeld factor at HSE06's harmonic mean mass. That analysis is by our own code. There is no spin–orbit coupling, dispersion term, vibrational entropy or narrowing of the gap by vibrations.", "lab_check": {"result": "This kind missed most of the marks that were set before it was compared with measurements. Only its levels passed. The figures are HSE06's, mostly for Si, Ge and GaN, and no gate oxide or silicon nitride was checked.", "levels": "Passed in HSE06 and DD-r²SCAN, and missed in the other two. 55 of 57 were found, and missed by 0.13 eV on average (10% of the gap), and by up to 0.67. DD-r²SCAN's missed by 0.13, HISS's by 0.18 and r²SCAN's by 0.28. Differences within a host missed by 0.14 eV, which is 90% of their mean size, though those over 0.2 eV had the right sign in 93% of pairs. The only three in oxides (Ga₂O₃ and ZnO) were all about 0.4 eV too shallow (34 to 71% of their depth). HSE06's gaps of GaN and AlN are 8% too narrow, and the other hybrids' 5 to 16% too wide. Oxides' gaps may be further off.", "relaxation_energies": "Missed. 20 were too large by 0.17 eV on average (53% of the measured mean), as an offset and not a factor, and the other hybrids' were larger still. In GaN about 0.07 eV of that comes from how the measured ones are defined. Changes within a host were good to 28%, and those over 0.1 eV had the right sign in 96% of pairs. Ten phonon energies were 37% too low, largely as they leave out the ions beyond the cell.", "light": "Missed. All 16 energies were too low, by 0.45 eV on average (17%; DD-r²SCAN's missed by 12% and HISS's by 11%) and by up to 1.3 in ZnO, though changes over 0.2 eV within a host all had the right sign. Ten widths in GaN were within 11% on average, but their order was unreliable.", "cross_sections": "Missed badly. 30 of 44 got a value. The 16 that release under three times their relaxation energy were off by a median factor of 10, and by up to 10⁵. The other 14 were off by a median factor of about 6,000, and by up to 10¹⁰ or more, nearly all too low, as were all 7 at attractive centres.", "barriers": "Missed. The cross-sections' own had a value for only 11, which missed by 0.02 eV on average, or as much as their size. Of the 16 classical barriers on the curves, 8 were under 0.1 eV, and the rest were 0.12 to 2.3 eV. So a high barrier or a small cross-section here doesn't show that the real capture is slow."}, "known_error": "A random sample, of 69 levels of 25 defects, was repeated in HSE06 in a cell about twice as large, at one k-point. In gaps over 2 eV the levels moved by 0.3% of the gap on average, the relaxation energies by 1.5% of their mean and the barriers by 5% of theirs. In narrower gaps those were 1.3%, 7% and 27%, the last mostly in a few cases. Cross-sections typically moved under twofold, but at worst by over 10⁵ (in Ge). By the later, fuller set of those repeats, about one in nine distances between the minima, and one in seven Huang–Rhys factors, moved by 10% or more. Searching 26 crossings in all coordinates changed their barriers by about 20% of their mean, and lowered 5 by over 0.1 eV. In a small cell, VASP's HSE06 repeated 172 sums of the two relaxation energies to 0.3% of their mean in the wider gaps, and to 0.5% in the narrower. In one more it ended in another electronic state, and was 55% higher. A barrier that rests on an extended curve is rough. Searching 61 defects again, with three times the random moves, found a lower state at 7 of their 183 stable charges (4%).", "definitions": "Q is the mass-weighted distance along the straight line from the higher charge's minimum (x = 0) to the lower's (x = 1). A charge's relaxation energy is its energy at the other's structure above its own minimum. Its phonon energy is from the cell's curvature along Q about that minimum, and its Huang–Rhys factor counts the phonons in its relaxation. A barrier on the curves is the least classical energy at which the two states meet, with the carrier at its band's edge. Tunnelling or a crossing off the line can make a real activation energy far lower, and a repulsive centre's field adds to it. Marcus's is (released − λ)²/4λ, for the mean relaxation energy λ, where the two are within twofold. A capture is inverted if it releases more than the final charge's relaxation energy. Light's energies are vertical ones, between the level and that band's edge. They're given where they lie in the gap and both charges keep the carrier on the defect, and don't show that it glows. A width is at half height, for a Gaussian. It takes one vibration along the line for all those in the cell, and so is narrower than they would give wherever soft and stiff ones both take part. A cross-section is for direct capture by many phonons alone, into one final structure, and is the coefficient over √(3kT/m), with the density-of-states mass. It leaves out capture through excited or hydrogen-like states, other vibrations, Auger capture and light, so a real one can be far larger. The carrier is taken to be in its band, though many oxides trap holes by themselves. A host's atom between the sites, with an empty site beside it, has sometimes just swung aside by about 1 Å, with its bonds whole. A small v is a vacancy.", "notes_with_values_in_HSE06_unless_they_name_another_method": ["In this host HSE06 traps a hole with no defect, about 0.24 eV from its band's edge. So a defect binds one only by as much as its level is deeper than that.", "Some of these results are doubtful; see the notes after them."], "band_gap_eV": {"HSE06": 4.21, "DD-r²SCAN": 5.54, "HISS": 5.39, "r²SCAN": 3.02}, "level_above_valence_band_eV": {"HSE06": 1.28, "DD-r²SCAN": 2.0, "HISS": 1.89, "r²SCAN": 0.47}, "distance_between_the_minima_u½Å": {"HSE06": 2.65, "DD-r²SCAN": 2.74, "HISS": 2.9, "r²SCAN": 2.38}, "longest_move_of_an_atom_Å": {"HSE06": 0.16, "DD-r²SCAN": 0.17, "HISS": 0.18, "r²SCAN": 0.14}, "part_of_each_relaxation_energy_from_ions_beyond_the_cell_eV": 0.3, "states": [{"charge": 1, "net_spin_μB": 1, "structure_in_HSE06": "One N lies 0.73 Å from a 3-fold site of O, with 1 N at 1.37 Å and 3 Ga at 1.97 to 2.30 Å. One N lies 0.73 Å from a 3-fold site of O, with 1 N at 1.37 Å and 3 Ga at 1.97 to 2.30 Å. Those two atoms are 1.37 Å apart.", "relaxation_is_a_rough_one_from_an_extended_curve_in": "r²SCAN", "relaxation_energy_eV": {"HSE06": 1.28, "DD-r²SCAN": 1.43, "HISS": 1.51, "r²SCAN": 0.99}, "phonon_energy_meV": {"HSE06": 35, "DD-r²SCAN": 36, "HISS": 35, "r²SCAN": 35}, "Huang_Rhys_factor": {"HSE06": 32.0, "DD-r²SCAN": 35.0, "HISS": 39.0, "r²SCAN": 23.0}}, {"charge": 0, "net_spin_μB": 0, "structure_in_HSE06": "One N lies 0.65 Å from a 3-fold site of O, with 1 N at 1.52 Å and 3 Ga at 1.94 to 2.03 Å. One N lies 0.65 Å from a 3-fold site of O, with 1 N at 1.52 Å and 3 Ga at 1.94 to 2.03 Å. Those two atoms are 1.52 Å apart.", "relaxation_energy_eV": {"HSE06": 1.58, "DD-r²SCAN": 1.7, "HISS": 1.77, "r²SCAN": 1.4}, "phonon_energy_meV": {"HSE06": 42, "DD-r²SCAN": 42, "HISS": 41, "r²SCAN": 42}, "Huang_Rhys_factor": {"HSE06": 35.0, "DD-r²SCAN": 37.0, "HISS": 39.0, "r²SCAN": 30.0}}], "electron_capture": {"reaction": "N_O–N_O(+1) + e⁻ → N_O–N_O(0)", "centre": "attractive", "energy_released_eV": {"HSE06": 2.93, "DD-r²SCAN": 3.54, "HISS": 3.5, "r²SCAN": 2.55}, "Marcus's_barrier_eV": {"HSE06": 0.39, "DD-r²SCAN": 0.62, "HISS": 0.53, "r²SCAN": 0.39}, "emitted_light_eV": {"HSE06": 1.35, "DD-r²SCAN": 1.84, "HISS": 1.73, "r²SCAN": 1.15}, "its_width_at_0_K_eV": {"HSE06": 0.64, "DD-r²SCAN": 0.66, "HISS": 0.66, "r²SCAN": 0.63}, "absorbed_light_that_frees_the_carrier_eV": {"DD-r²SCAN": 4.97, "HISS": 5.01}, "doubts_on_the_cross_section": "An attractive centre often captures much faster through its hydrogen-like states.", "direct_multiphonon_cross_section_at_300_K_cm²": {"HSE06": 7.8e-18, "DD-r²SCAN": 5.1e-20, "HISS": 2.4e-19, "r²SCAN": 3.1e-17}, "its_range_among_the_hybrids_in_decades": 2.2, "in_HSE06": {"coupling_eV_per_u½Å": 0.011, "coupling_taken_at": "N_O–N_O(0)", "Sommerfeld_factor_at_300_K": 7.7, "coefficient_at_300_K_cm³_per_s": 1.7e-10, "cross_section_cm²": {"150 K": 2.4e-18, "450 K": 2.3e-17}, "its_activation_energy_near_300_K_eV": 0.07}}, "hole_capture": {"reaction": "N_O–N_O(0) + h⁺ → N_O–N_O(+1)", "centre": "neutral", "energy_released_eV": {"HSE06": 1.28, "DD-r²SCAN": 2.0, "HISS": 1.89, "r²SCAN": 0.47}, "barrier_rests_on_an_extended_curve_in": "DD-r²SCAN, HISS and r²SCAN", "barrier_on_the_curves_eV": {"HSE06": 0.0, "DD-r²SCAN": 0.08, "HISS": 0.03, "r²SCAN": 0.09}, "Marcus's_barrier_eV": {"HSE06": 0.0, "DD-r²SCAN": 0.03, "HISS": 0.01, "r²SCAN": 0.11}, "emitted_light_eV": {"DD-r²SCAN": 0.57, "HISS": 0.38}, "absorbed_light_that_frees_the_carrier_eV": {"HSE06": 2.86, "DD-r²SCAN": 3.7, "HISS": 3.66, "r²SCAN": 1.87}, "doubts_on_the_cross_section": "The coupling along the line is very weak, as it is where symmetry forbids it, so other vibrations, or a band just past the edge, may carry the capture.", "direct_multiphonon_cross_section_at_300_K_cm²": {"HSE06": 1.1e-18, "DD-r²SCAN": 1.7e-19, "HISS": 5.4e-19, "r²SCAN": 3.9e-20}, "its_range_among_the_hybrids_in_decades": 0.8, "in_HSE06": {"coupling_eV_per_u½Å": 0.0002, "coupling_taken_at": "N_O–N_O(+1)", "Sommerfeld_factor_at_300_K": 1.0, "coefficient_at_300_K_cm³_per_s": 6.5e-12, "cross_section_cm²": {"150 K": 1.7e-18, "450 K": 7.8e-19}, "its_activation_energy_near_300_K_eV": -0.02}}, "agreement_between_methods": {"the_level_lies": {"in the gap's lower half": "HSE06, DD-r²SCAN, HISS and r²SCAN"}, "the_lower_barrier_on_the_curves_is": {"the hole's": "HSE06, DD-r²SCAN, HISS and r²SCAN"}, "the_electron's_capture_is": {"inverted": "HSE06, DD-r²SCAN, HISS and r²SCAN"}, "the_hole's_capture_is": {"not inverted": "HSE06 and r²SCAN", "inverted": "DD-r²SCAN and HISS"}, "range_of_λ_among_the_hybrids_as_percent_of_its_mean": 14}, "atoms_in_HSE06": {"orbital_that_takes_the_carrier": "By Löwdin's projections at x = 0.5 and one k-point, which can make like atoms differ, it has 31% on N2 (mostly p) and 31% on N1 (mostly p), and 1% on the half of the atoms that is furthest from the defect.", "bonds_and_near_distances_that_change_most_Å_from_+1_to_0": ["Ga6–N1 2.304 → 2.031", "Ga5–N2 2.304 → 2.032", "N1–N2 1.366 → 1.520", "Ga5–O2 1.915 → 1.990", "Ga6–O3 1.915 → 1.990", "Ga6–O1 1.905 → 1.943"], "columns": "atom | place at x = 0, in Å from the defect's middle | move to x = 1, in Å | moments at x = 0 and 1, in μB | Bader charges likewise", "nearest_atoms": ["N1 | 0.07 0.00 -0.68 | 0.11 0.00 -0.06 | 0.34 0.00 | -0.89 -1.11", "N2 | -0.07 0.00 0.68 | -0.11 0.00 0.06 | 0.34 0.00 | -0.89 -1.11", "Ga1 | 0.71 -1.56 1.58 | -0.03 0.04 0.00 | 0.02 0.00 | 1.92 1.90", "Ga2 | -0.71 1.56 -1.58 | 0.03 -0.04 0.00 | 0.02 0.00 | 1.92 1.90", "Ga3 | 0.71 1.57 1.59 | -0.03 -0.04 0.00 | 0.02 0.00 | 1.92 1.90", "Ga4 | -0.71 -1.57 -1.59 | 0.03 0.04 0.00 | 0.02 0.00 | 1.92 1.90", "Ga5 | -2.36 0.00 1.00 | 0.16 0.00 -0.02 | 0.04 0.00 | 2.00 1.99", "Ga6 | 2.36 0.00 -1.00 | -0.16 0.00 0.02 | 0.04 0.00 | 2.00 1.99", "O1 | 2.45 1.48 -2.18 | 0.03 0.01 0.00 | 0.01 0.00 | -1.34 -1.34", "O2 | -4.17 0.01 0.37 | 0.07 0.00 -0.01 | 0.00 0.00 | -1.35 -1.35", "O3 | 4.17 -0.01 -0.37 | -0.07 0.00 0.01 | 0.00 0.00 | -1.35 -1.35"]}, "curves_in_HSE06": {"columns": "x | Q in u½Å | the cell's energy in eV above its own minimum, of N_O–N_O(+1) | of N_O–N_O(0). Brackets mark a point that the curve leaves out, as one charge's electrons are changing their state there or before it, and a dash one that wasn't obtained.", "points": ["-1.58 | -4.19 | 2.584 | –", "-1.16 | -3.06 | 1.396 | (5.180)", "-0.76 | -2.01 | 0.601 | 3.725", "-0.37 | -0.98 | 0.143 | 2.337", "0.00 | 0.00 | 0.000 | 1.285", "0.25 | 0.66 | 0.064 | 0.742", "0.50 | 1.32 | 0.254 | 0.339", "0.75 | 1.99 | 0.564 | 0.088", "1.00 | 2.65 | 0.982 | 0.000", "1.32 | 3.49 | (1.484) | 0.156", "1.62 | 4.29 | – | 0.624", "1.91 | 5.05 | – | 1.430", "2.19 | 5.80 | – | 2.639"]}, "host_crystal": {"primitive_cell_Å": ["0.0000 3.0398 0.0000", "-1.3888 0.0000 5.6410", "6.1283 -1.5199 0.0022"], "supercell_matrix": [[-2, -2, -1], [-4, 1, 0], [1, -1, -2]], "nearest_image_Å": 12.6, "means_over_directions_in_r²SCAN": {"optical_permittivity": 3.78, "static_permittivity": 11.0, "mean_longitudinal_optical_phonon_meV": 80}, "masses_of_one_band_and_valley_in_HSE06": {"electron": {"density_of_states": 0.27, "harmonic_mean": 0.27}, "hole": {"density_of_states": 3.7, "harmonic_mean": 3.6}}}, "notes_on_the_results": {"notes_with_values_in_HSE06_unless_they_name_another_method": ["N_O–N_O(+1) is never the lowest charge (a negative U), by at least 0.60 eV: +2 and 0 are equal at 1.88 eV from the valence band's edge, though their lowest states and its own aren't all on one kind of site."]}, "run_times": ["HSE06 relaxation and search for lower electronic states in our DFT code, 3 runs (170 atoms): 20 to 34 s each on one H100.", "HSE06 in our DFT code: both charges' relaxations, the points of both curves, and the searches for lower electronic states (170 atoms): 184 s on one H100.", "HSE06 relaxation of the perfect supercell, and band edges in the primitive cell, in our DFT code (170 atoms): 19 s on one H200.", "HSE06 electron–phonon couplings with the band edges in our DFT code (170 atoms): 155 s on one H100.", "DD-r²SCAN in our DFT code: both charges' relaxations, the points of both curves, and the searches for lower electronic states (170 atoms): 255 s on one H100.", "DD-r²SCAN relaxation of the perfect supercell, and band edges in the primitive cell, in our DFT code (170 atoms): 17 s on one H200.", "HISS in our DFT code: both charges' relaxations, the points of both curves, and the searches for lower electronic states (170 atoms): 227 s on one H100.", "HISS relaxation of the perfect supercell, and band edges in the primitive cell, in our DFT code (170 atoms): 51 s on one H200.", "r²SCAN in our DFT code: both charges' relaxations, the points of both curves, and the searches for lower electronic states (170 atoms): 924 s on 32 vCPUs (Intel Xeon 6975P-C).", "r²SCAN relaxation of the perfect supercell, and band edges in the primitive cell, in our DFT code (170 atoms): 20 s on 32 vCPUs (AMD EPYC)."]}